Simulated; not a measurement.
{"material": "TaGe₂ on InGaAs₂(001)", "family": "semiconductors under one contact", "design": {"semiconductor": "InGaAs2", "face": "(001)", "contact": "TaGe2"}, "name": "TaGe₂ on InGaAs₂(001)", "semiconductor": "InGaAs2", "semiconductor_face": "(001)", "contact": "TaGe2", "contact_structure": "CrSi₂ type", "contact_space_group": "P6_222", "spin": "none, so any magnetic order is left out", "terminating_element": null, "segregated_element": null, "method": "Periodic cells of alternating semiconductor and contact, each with two interfaces and its own orientation of the contact, which takes the strain. The learned potential PET-MAD chose each cell's endings and arrangement. Our DFT code then relaxed all but the semiconductor's middle in r²SCAN (PAW, 480 eV). A barrier joins r²SCAN's Fermi level to the bulk's HSE06 band edges through the electrostatic potential in that middle, with spin–orbit coupling in the valence edge. It and the interface energy are means of the cell's two interfaces. The interface energy is against the bulk semiconductor and the strained contact, whose strain energy is the learned potential's, at the chemical potentials given, which are in the middle of any range that is left free, and against the pure element for any added atoms. That with no reservoir has each cell at the potentials that favour it least, of those that the two crystals allow with the difference between the two mixed elements held as given. A relaxation has settled once its forces are under 0.12 eV/Å and the next step promises under 0.03 eV, or once they are under 0.35 eV/Å and two steps have gained under 0.03 eV.", "check_against_measurements": {"summary": "The calculated electron barriers were compared with 84 published values, for cleanly laid metals and a few silicides on 16 semiconductors, and their difference between two semiconductors under one contact was 0.42 eV off (root mean square), or 0.38 eV without two partly finished cases. Diamond, SiC, GaN and ZnO were then set aside, as their barriers had been 0.6 to 1.2 eV off in separate checks of changing the contact, and on the other eleven it was 0.30 eV off, against 0.58 eV for predicting none, with barriers that were 0.16 eV too low on average, and nearly 0.4 eV on ZnS, ZnTe and CdTe. The difference between two contacts on one III–V crystal was worse than predicting none, and so was that between two nitrides or other such compounds on Si or Ge. On Ge, counting a later comparison, six of the seven contacts that were calculated under 0.35 eV measure 0.49 to 0.60. The ordered alloys, InAs, GaSb, AlSb, AlP, BP, BAs, BeTe, CdSe, the polar faces of CdS, compound contacts on any of these but Si and Ge, hole barriers, interface energies and the effect of changing the face are unchecked.", "properties": {"electron barrier": {"bar": "missed, with an error in a change of 0.42 eV, against a bar of 0.40 and 1.50 for predicting no change, once two partly finished cases are counted", "least_change_taken_as_resolved": "0.45 eV"}}, "failed": {"a barrier's change between two contacts on one III–V crystal": "an error in a change of 0.22 eV, against a bar of 0.40 and 0.17 for predicting no change", "a barrier's change between two nitrides or other such compounds on Si or Ge": "an error in a change of 0.36 eV, against a bar of 0.40 and 0.26 for predicting no change"}}, "notes": ["arsenic's chemical potential is against its layers as r²SCAN relaxed them, which lie much further apart than in grey arsenic", "every interface is clean and at 0 K; the search lets the outer 3 to 4 Å of each crystal mix, which for a reactive metal can take up most or all of the contact, as that may be only 11 Å thick", "the search is short and can miss the lowest arrangement, and the barriers have no image lowering or band bending", "the k-mesh is shifted to leave out the zone's centre, so states at a band's very edge aren't sampled; a negative barrier means that the Fermi level lies in the band, and its size is rough", "VASP supplied the band edges' small steps from the k-mesh to the true extrema, and the spin–orbit shift", "the two mixed elements' chemical potentials differ as the energies of formation of InAs and GaAs do, or as nearly as the contact allows", "InGaAs₂ is an ordered crystal, which stands for the alloy with equal parts"], "caution": "Some of these results are doubtful; see the notes after them.", "electron_barrier_eV": -0.02, "hole_barrier_eV": 0.54, "hse06_band_gap_eV": 0.52, "interface_energy_J_per_m2": 1.1, "interface_energy_with_no_reservoir_J_per_m2": 1.3, "values_are": "means over the cells", "cells_without_a_result": 0, "barrier_standard_error_eV": 0.11, "barrier_standard_error_is": "from the difference between a cell's two interfaces", "chemical_potentials_against_the_elements_eV": {"In": -0.36, "Ga": -0.49, "As": -0.36, "Ta": -0.3, "Ge": -0.15}, "cells": [{"contact_face": "(0001)", "contact_strains_percent": [0.3, -3.5], "area_angstrom2": 103.5, "formula": "As49Ga24Ge79In24Ta41", "electron_barrier_eV": -0.07, "hole_barrier_eV": 0.59, "interface_energy_J_per_m2": 1.31, "rough_electron_barriers_at_the_semiconductors_upper_and_lower_faces_from_the_field_in_its_middle_eV": [-0.34, 0.2], "k_mesh": [4, 2, 1], "largest_force_eV_per_angstrom": 0.094, "relaxation_settled": true, "thickest_mixed_layer_angstrom": 0.1, "contact_atoms": 120, "contact_atoms_over_3.6_angstrom_from_the_semiconductors": 86, "structure_from_the_learned_potential": {"lattice_angstrom": [[-8.308, 0.0, 0.0], [-4.154, -12.462, 0.0], [-4.172, -0.02, 42.854]], "species": ["Ta", "Ta", "Ta", "Ta", "Ta", "Ge", "Ge", "Ge", "Ge", "Ge", "Ge", "Ge", "Ge", "Ge", "Ge", "Ta", "Ta", "Ta", "Ta", "Ta", "Ge", "Ge", "Ge", "As", "Ge", "Ge", "Ge", "Ge", "Ge", "Ge", "In", "In", "In", "In", "In", "In", "As", "As", "As", "As", "As", "As", "Ga", "Ga", "Ga", "Ga", "Ga", "Ga", "As", "As", "As", "As", "As", "As", "In", "In", "In", "In", "In", "In", "As", "As", "As", "As", "As", "As", "Ga", "Ga", "Ga", "Ga", "Ga", "Ga", "As", "As", "As", "As", "As", "As", "In", "In", "In", "In", "In", "In", "As", "As", "As", "As", "As", "As", "Ga", "Ga", "Ga", "Ga", "Ga", "Ga", "As", "As", "As", "As", "As", "As", "In", "In", "In", "In", "In", "In", "As", "As", "As", "As", "As", "As", "Ga", "Ga", "Ga", "Ga", "Ga", "Ga", "As", "As", "As", "As", "As", "Ta", "As", "Ge", "Ge", "Ge", "Ge", "Ge", "Ge", "Ta", "Ta", "Ge", "Ge", "Ge", "Ge", "Ta", "Ta", "Ta", "Ge", "Ge", "Ge", "Ge", "Ge", "Ge", "Ge", "Ge", "Ta", "Ta", "Ta", "Ta", "Ge", "Ge", "Ta", "Ge", "Ge", "Ge", "Ge", "Ge", "Ta", "Ta", "Ta", "Ta", "Ta", "Ge", "Ge", "Ge", "Ge", "Ge", "Ta", "Ta", "Ta", "Ta", "Ta", "Ge", "Ge", "Ge", "Ge", "Ge", "Ge", "Ge", "Ge", "Ge", "Ge", "Ge", "Ge", "Ge", "Ge", "Ge", "Ge", "Ge", "Ge", "Ge", "Ge", "Ta", "Ta", "Ta", "Ta", "Ta", "Ge", "Ge", "Ge", "Ge", "Ge", "Ta", "Ta", "Ta", "Ta", "Ta", "Ge", "Ge", "Ge", "Ge", "Ge"], "cartesian_positions_angstrom": [[-10.361, -7.498, -15.155], [-2.053, -2.514, -15.14], [-6.207, -9.984, -15.136], [-6.206, -0.024, -15.116], [-6.202, -5.006, -15.123], [-3.483, -5.045, -15.137], [-3.499, -10.024, -15.12], [-4.75, -2.466, -15.125], [-8.915, -9.976, -15.118], [-7.648, -2.529, -15.115], [-7.642, -7.511, -15.099], [-4.753, -7.482, -15.099], [-8.928, -4.993, -15.091], [-3.473, -0.038, -15.041], [-0.625, -0.003, -15.033], [-10.361, -10.0, -13.009], [-6.191, -2.569, -13.011], [-2.098, -5.004, -12.974], [-6.192, -7.439, -12.97], [-2.053, -0.01, -12.84], [-8.955, -2.552, -12.764], [-4.82, -9.911, -12.761], [-7.605, -9.943, -12.76], [-4.867, -4.979, -12.755], [-8.978, -7.514, -12.752], [-3.413, -2.533, -12.747], [-4.835, -0.024, -12.696], [-7.578, -0.024, -12.687], [-7.651, -4.988, -12.702], [-3.387, -7.582, -12.698], [-6.218, -10.9, -10.285], [-2.065, -1.558, -10.275], [-2.102, -5.787, -10.282], [-6.22, -2.182, -10.274], [-10.369, -10.282, -10.263], [-6.255, -6.714, -10.263], [-4.156, -10.398, -8.669], [-8.283, -10.403, -8.661], [-4.136, -2.049, -8.664], [-8.305, -2.05, -8.668], [-4.173, -6.227, -8.681], [-8.329, -6.232, -8.685], [-8.31, -8.299, -7.294], [-8.306, -4.154, -7.302], [-4.154, -8.297, -7.298], [-4.155, -4.153, -7.298], [-4.157, 0.003, -7.264], [0.018, 0.008, -7.27], [-10.386, -8.319, -5.928], [-2.075, -4.157, -5.93], [-6.23, -8.305, -5.927], [-6.231, -4.145, -5.93], [-6.225, 0.001, -5.907], [-2.068, 0.0, -5.916], [-10.385, -10.385, -4.323], [-2.077, -6.231, -4.323], [-6.231, -10.385, -4.323], [-6.231, -6.231, -4.323], [-6.231, -2.077, -4.323], [-2.077, -2.077, -4.323], [-8.308, -10.385, -2.726], [-8.308, -6.231, -2.726], [-4.154, -10.385, -2.726], [-4.154, -6.231, -2.726], [-4.154, -2.077, -2.726], [-8.308, -2.077, -2.726], [-8.308, -8.308, -1.363], [-8.308, -4.154, -1.363], [-4.154, -8.308, -1.363], [-4.154, -4.154, -1.363], [-4.154, 0.0, -1.363], [0.0, 0.0, -1.363], [-10.385, -8.308, 0.0], [-2.077, -4.154, 0.0], [-6.231, -8.308, 0.0], [-6.231, -4.154, 0.0], [-6.231, 0.0, 0.0], [-2.077, 0.0, 0.0], [-10.385, -10.385, 1.597], [-2.077, -6.231, 1.597], [-6.231, -10.385, 1.597], [-6.231, -6.231, 1.597], [-6.231, -2.077, 1.597], [-2.077, -2.077, 1.597], [-8.308, -10.385, 3.195], [-8.308, -6.231, 3.195], [-4.154, -10.385, 3.195], [-4.154, -6.231, 3.195], [-4.154, -2.077, 3.195], [-8.308, -2.077, 3.195], [-8.308, -8.308, 4.557], [-8.308, -4.154, 4.557], [-4.154, -8.308, 4.557], [-4.154, -4.154, 4.557], [-4.154, 0.0, 4.557], [0.0, 0.0, 4.557], [-10.378, -8.288, 5.936], [-2.071, -4.142, 5.939], [-6.236, -8.33, 5.936], [-6.238, -4.185, 5.938], [-6.231, -0.008, 5.928], [-2.077, -0.006, 5.93], [-10.418, -10.376, 7.492], [-6.204, -2.099, 7.501], [-6.194, -10.404, 7.528], [-10.371, -6.208, 7.536], [-2.121, -2.068, 7.536], [-6.251, -6.266, 7.536], [-8.324, -10.511, 9.076], [-8.298, -1.973, 9.085], [-4.157, -6.246, 9.095], [-4.133, -10.375, 9.162], [-4.18, -2.113, 9.175], [-8.311, -6.24, 9.197], [-8.305, -8.542, 10.458], [-8.316, -3.949, 10.465], [-4.121, -8.27, 10.468], [-4.197, -4.229, 10.477], [-12.439, -12.425, 10.563], [-4.173, -0.053, 10.564], [-6.255, -8.031, 11.767], [-2.054, -4.49, 11.768], [-2.074, -0.018, 11.825], [-10.356, -8.478, 11.96], [-6.276, -4.029, 11.959], [-8.311, -6.258, 12.056], [-10.382, -12.447, 12.11], [-7.616, -10.033, 14.077], [-8.987, -2.509, 14.086], [-3.48, -2.496, 14.088], [-4.808, -10.04, 14.09], [-4.786, -5.082, 14.082], [-3.504, -7.462, 14.082], [-10.368, -10.105, 14.13], [-6.233, -2.433, 14.147], [-9.045, -7.57, 14.179], [-7.552, -4.967, 14.182], [-7.705, -0.055, 14.259], [-4.746, -0.032, 14.261], [-6.235, -7.573, 14.257], [-2.058, -4.961, 14.259], [-2.072, -0.038, 14.295], [-3.482, -9.987, 16.381], [-4.805, -2.557, 16.384], [-8.959, -10.044, 16.39], [-7.64, -2.499, 16.397], [-3.51, -5.006, 16.436], [-4.781, -7.539, 16.436], [-7.64, -7.501, 16.444], [-8.959, -5.04, 16.446], [-6.221, -5.024, 16.469], [-10.38, -7.514, 16.468], [-6.22, -10.011, 16.479], [-2.071, -2.53, 16.485], [-0.666, -0.061, 16.524], [-3.473, -0.02, 16.524], [-6.225, -0.036, 16.517], [-11.088, -8.778, 18.688], [-6.929, -6.284, 18.693], [-2.786, -3.793, 18.697], [-6.935, -1.313, 18.702], [-6.926, -11.247, 18.722], [-8.302, -8.765, 18.704], [-4.146, -6.272, 18.714], [-8.296, -3.779, 18.706], [-4.155, -1.298, 18.727], [-4.135, -11.244, 18.725], [-5.502, -8.752, 18.698], [-9.668, -6.261, 18.696], [-5.508, -3.766, 18.693], [-1.362, -1.296, 18.728], [-9.66, -11.231, 18.706], [-10.378, -10.007, 20.957], [-6.226, -7.517, 20.948], [-2.071, -5.026, 20.949], [-6.226, -2.534, 20.957], [-2.071, -0.04, 20.955], [-7.622, -10.031, 20.975], [-3.462, -7.551, 20.96], [-7.618, -5.057, 20.96], [-3.464, -2.566, 20.972], [-7.614, -0.073, 20.964], [-8.983, -7.488, 20.96], [-4.83, -4.994, 20.963], [-8.978, -2.513, 20.979], [-4.831, -0.007, 20.966], [-4.827, -9.978, 20.973], [-7.619, -7.493, 23.222], [-3.463, -4.999, 23.225], [-7.611, -2.5, 23.236], [-3.465, -0.016, 23.229], [-3.462, -9.985, 23.234], [-8.985, -10.048, 23.238], [-4.827, -7.55, 23.224], [-8.981, -5.06, 23.225], [-4.826, -2.563, 23.235], [-0.67, -0.071, 23.228], [-6.223, -10.014, 23.243], [-10.378, -7.518, 23.237], [-6.223, -5.025, 23.236], [-2.069, -2.532, 23.245], [-6.222, -0.04, 23.243], [-11.082, -8.749, 25.497], [-6.928, -6.26, 25.482], [-2.774, -3.771, 25.499], [-6.932, -1.264, 25.508], [-6.929, -11.254, 25.503], [-8.299, -8.764, 25.47], [-4.146, -6.274, 25.47], [-8.297, -3.779, 25.464], [-4.149, -1.285, 25.484], [-4.14, -11.264, 25.481], [-5.512, -8.783, 25.496], [-9.67, -6.286, 25.5], [-5.512, -3.797, 25.501], [-1.36, -1.293, 25.504], [-9.663, -11.281, 25.517]]}, "structure_relaxed_in_r2scan": {"lattice_angstrom": [[-8.308, 0.0, 0.0], [-4.154, -12.462, 0.0], [-4.166, -0.018, 42.911]], "species": ["Ta", "Ta", "Ta", "Ta", "Ta", "Ge", "Ge", "Ge", "Ge", "Ge", "Ge", "Ge", "Ge", "Ge", "Ge", "Ta", "Ta", "Ta", "Ta", "Ta", "Ge", "Ge", "Ge", "As", "Ge", "Ge", "Ge", "Ge", "Ge", "Ge", "In", "In", "In", "In", "In", "In", "As", "As", "As", "As", "As", "As", "Ga", "Ga", "Ga", "Ga", "Ga", "Ga", "As", "As", "As", "As", "As", "As", "In", "In", "In", "In", "In", "In", "As", "As", "As", "As", "As", "As", "Ga", "Ga", "Ga", "Ga", "Ga", "Ga", "As", "As", "As", "As", "As", "As", "In", "In", "In", "In", "In", "In", "As", "As", "As", "As", "As", "As", "Ga", "Ga", "Ga", "Ga", "Ga", "Ga", "As", "As", "As", "As", "As", "As", "In", "In", "In", "In", "In", "In", "As", "As", "As", "As", "As", "As", "Ga", "Ga", "Ga", "Ga", "Ga", "Ga", "As", "As", "As", "As", "As", "Ta", "As", "Ge", "Ge", "Ge", "Ge", "Ge", "Ge", "Ta", "Ta", "Ge", "Ge", "Ge", "Ge", "Ta", "Ta", "Ta", "Ge", "Ge", "Ge", "Ge", "Ge", "Ge", "Ge", "Ge", "Ta", "Ta", "Ta", "Ta", "Ge", "Ge", "Ta", "Ge", "Ge", "Ge", "Ge", "Ge", "Ta", "Ta", "Ta", "Ta", "Ta", "Ge", "Ge", "Ge", "Ge", "Ge", "Ta", "Ta", "Ta", "Ta", "Ta", "Ge", "Ge", "Ge", "Ge", "Ge", "Ge", "Ge", "Ge", "Ge", "Ge", "Ge", "Ge", "Ge", "Ge", "Ge", "Ge", "Ge", "Ge", "Ge", "Ge", "Ta", "Ta", "Ta", "Ta", "Ta", "Ge", "Ge", "Ge", "Ge", "Ge", "Ta", "Ta", "Ta", "Ta", "Ta", "Ge", "Ge", "Ge", "Ge", "Ge"], "cartesian_positions_angstrom": [[-10.364, -7.497, -15.201], [-2.051, -2.52, -15.196], [-6.214, -9.982, -15.203], [-6.205, -0.021, -15.177], [-6.208, -5.002, -15.14], [-3.486, -5.043, -15.128], [-3.511, -10.025, -15.112], [-4.744, -2.459, -15.136], [-8.918, -9.958, -15.131], [-7.656, -2.535, -15.126], [-7.648, -7.526, -15.102], [-4.754, -7.48, -15.094], [-8.922, -4.985, -15.092], [-3.481, -0.045, -15.034], [-0.623, 0.0, -15.044], [-10.35, -10.024, -13.017], [-6.194, -2.58, -13.044], [-2.105, -5.038, -12.972], [-6.192, -7.418, -12.966], [-2.041, -0.006, -12.819], [-8.991, -2.572, -12.735], [-4.922, -9.868, -12.725], [-7.578, -9.921, -12.72], [-4.884, -4.943, -12.708], [-8.988, -7.482, -12.735], [-3.381, -2.553, -12.722], [-4.904, -0.048, -12.671], [-7.504, -0.045, -12.675], [-7.655, -4.96, -12.639], [-3.304, -7.652, -12.627], [-6.204, -10.875, -10.295], [-2.067, -1.618, -10.303], [-2.099, -5.82, -10.273], [-6.218, -2.239, -10.288], [-10.362, -10.262, -10.259], [-6.241, -6.657, -10.265], [-4.155, -10.392, -8.651], [-8.267, -10.404, -8.653], [-4.131, -2.066, -8.659], [-8.311, -2.062, -8.666], [-4.168, -6.225, -8.65], [-8.323, -6.235, -8.663], [-8.304, -8.307, -7.294], [-8.31, -4.154, -7.302], [-4.155, -8.302, -7.291], [-4.152, -4.152, -7.289], [-4.158, -0.006, -7.273], [0.022, 0.001, -7.276], [-10.383, -8.316, -5.923], [-2.074, -4.156, -5.919], [-6.23, -8.306, -5.917], [-6.234, -4.146, -5.923], [-6.224, -0.001, -5.902], [-2.069, -0.001, -5.914], [-10.385, -10.385, -4.323], [-2.077, -6.231, -4.323], [-6.231, -10.385, -4.323], [-6.231, -6.231, -4.323], [-6.231, -2.077, -4.323], [-2.077, -2.077, -4.323], [-8.308, -10.385, -2.726], [-8.308, -6.231, -2.726], [-4.154, -10.385, -2.726], [-4.154, -6.231, -2.726], [-4.154, -2.077, -2.726], [-8.308, -2.077, -2.726], [-8.308, -8.308, -1.363], [-8.308, -4.154, -1.363], [-4.154, -8.308, -1.363], [-4.154, -4.154, -1.363], [-4.154, 0.0, -1.363], [0.0, 0.0, -1.363], [-10.385, -8.308, 0.0], [-2.077, -4.154, 0.0], [-6.231, -8.308, 0.0], [-6.231, -4.154, 0.0], [-6.231, 0.0, 0.0], [-2.077, 0.0, 0.0], [-10.385, -10.385, 1.597], [-2.077, -6.231, 1.597], [-6.231, -10.385, 1.597], [-6.231, -6.231, 1.597], [-6.231, -2.077, 1.597], [-2.077, -2.077, 1.597], [-8.308, -10.385, 3.195], [-8.308, -6.231, 3.195], [-4.154, -10.385, 3.195], [-4.154, -6.231, 3.195], [-4.154, -2.077, 3.195], [-8.308, -2.077, 3.195], [-8.308, -8.308, 4.557], [-8.308, -4.154, 4.557], [-4.154, -8.308, 4.557], [-4.154, -4.154, 4.557], [-4.154, 0.0, 4.557], [0.0, 0.0, 4.557], [-10.377, -8.275, 5.929], [-2.07, -4.138, 5.937], [-6.238, -8.311, 5.93], [-6.24, -4.178, 5.933], [-6.231, -0.003, 5.918], [-2.077, -0.004, 5.92], [-10.417, -10.37, 7.487], [-6.203, -2.089, 7.504], [-6.191, -10.395, 7.516], [-10.36, -6.202, 7.546], [-2.116, -2.061, 7.542], [-6.255, -6.254, 7.548], [-8.32, -10.53, 9.055], [-8.293, -1.929, 9.087], [-4.153, -6.225, 9.084], [-4.133, -10.334, 9.148], [-4.182, -2.114, 9.176], [-8.308, -6.231, 9.214], [-8.277, -8.556, 10.425], [-8.331, -3.919, 10.448], [-4.111, -8.236, 10.48], [-4.195, -4.223, 10.496], [-12.444, -12.366, 10.559], [-4.175, -0.058, 10.563], [-6.266, -8.023, 11.746], [-2.036, -4.465, 11.76], [-2.077, 0.001, 11.815], [-10.322, -8.405, 11.917], [-6.288, -4.075, 11.931], [-8.314, -6.258, 12.1], [-10.385, -12.317, 12.073], [-7.635, -10.012, 14.077], [-8.973, -2.54, 14.088], [-3.512, -2.518, 14.076], [-4.782, -10.037, 14.07], [-4.772, -5.089, 14.104], [-3.525, -7.473, 14.106], [-10.362, -10.061, 14.077], [-6.24, -2.501, 14.13], [-9.048, -7.59, 14.184], [-7.554, -4.96, 14.19], [-7.681, -0.077, 14.211], [-4.767, -0.064, 14.216], [-6.263, -7.564, 14.277], [-2.035, -4.987, 14.284], [-2.071, -0.05, 14.299], [-3.482, -9.99, 16.363], [-4.807, -2.563, 16.38], [-8.965, -10.072, 16.375], [-7.645, -2.485, 16.392], [-3.497, -5.004, 16.444], [-4.802, -7.549, 16.442], [-7.643, -7.485, 16.459], [-8.962, -5.066, 16.463], [-6.215, -5.036, 16.502], [-10.392, -7.508, 16.5], [-6.224, -9.993, 16.453], [-2.071, -2.563, 16.463], [-0.661, -0.076, 16.492], [-3.48, -0.01, 16.493], [-6.225, -0.048, 16.504], [-11.1, -8.792, 18.703], [-6.942, -6.286, 18.719], [-2.79, -3.79, 18.709], [-6.94, -1.312, 18.714], [-6.94, -11.25, 18.711], [-8.31, -8.771, 18.702], [-4.149, -6.275, 18.717], [-8.295, -3.78, 18.711], [-4.152, -1.297, 18.722], [-4.144, -11.252, 18.718], [-5.506, -8.76, 18.704], [-9.664, -6.264, 18.72], [-5.504, -3.758, 18.708], [-1.356, -1.297, 18.713], [-9.664, -11.236, 18.711], [-10.38, -10.012, 20.978], [-6.222, -7.523, 20.968], [-2.074, -5.026, 20.968], [-6.224, -2.536, 20.98], [-2.07, -0.04, 20.957], [-7.632, -10.038, 20.977], [-3.471, -7.552, 20.968], [-7.63, -5.06, 20.972], [-3.471, -2.563, 20.98], [-7.624, -0.075, 20.965], [-8.976, -7.49, 20.968], [-4.823, -4.998, 20.97], [-8.974, -2.507, 20.981], [-4.824, -0.008, 20.966], [-4.824, -9.984, 20.975], [-7.62, -7.484, 23.247], [-3.466, -4.99, 23.25], [-7.615, -2.495, 23.258], [-3.462, -0.002, 23.25], [-3.47, -9.98, 23.257], [-8.987, -10.052, 23.257], [-4.829, -7.556, 23.246], [-8.989, -5.068, 23.252], [-4.826, -2.57, 23.259], [-0.677, -0.081, 23.248], [-6.228, -10.012, 23.248], [-10.375, -7.524, 23.243], [-6.228, -5.02, 23.242], [-2.068, -2.538, 23.255], [-6.224, -0.044, 23.24], [-11.092, -8.742, 25.512], [-6.934, -6.255, 25.506], [-2.779, -3.77, 25.528], [-6.934, -1.254, 25.531], [-6.938, -11.238, 25.523], [-8.305, -8.764, 25.485], [-4.153, -6.275, 25.48], [-8.301, -3.783, 25.483], [-4.15, -1.281, 25.494], [-4.141, -11.272, 25.497], [-5.513, -8.785, 25.51], [-9.677, -6.294, 25.536], [-5.51, -3.808, 25.521], [-1.357, -1.304, 25.518], [-9.664, -11.292, 25.531]]}}, {"contact_face": "(10-10)", "contact_strains_percent": [4.5, -1.5], "area_angstrom2": 103.5, "formula": "As55Ga24Ge47In24Ta27", "electron_barrier_eV": 0.05, "hole_barrier_eV": 0.46, "interface_energy_J_per_m2": 0.98, "rough_electron_barriers_at_the_semiconductors_upper_and_lower_faces_from_the_field_in_its_middle_eV": [-0.04, 0.14], "k_mesh": [4, 2, 1], "largest_force_eV_per_angstrom": 0.099, "relaxation_settled": true, "thickest_mixed_layer_angstrom": 0.2, "contact_atoms": 74, "contact_atoms_over_3.6_angstrom_from_the_semiconductors": 38, "structure_from_the_learned_potential": {"lattice_angstrom": [[8.308, 0.0, 0.0], [0.0, 12.462, 0.0], [-1.391, 2.06, 36.938]], "species": ["Ge", "Ge", "Ge", "Ta", "Ta", "Ta", "Ta", "Ta", "Ta", "Ge", "Ge", "Ge", "Ge", "Ge", "Ge", "Ge", "Ge", "Ge", "Ta", "Ta", "Ta", "As", "As", "As", "As", "As", "As", "In", "In", "In", "In", "In", "In", "As", "As", "As", "As", "As", "As", "Ga", "Ga", "Ga", "Ga", "Ga", "Ga", "As", "As", "As", "As", "As", "As", "In", "In", "In", "In", "In", "In", "As", "As", "As", "As", "As", "As", "Ga", "Ga", "Ga", "Ga", "Ga", "Ga", "As", "As", "As", "As", "As", "As", "In", "In", "In", "In", "In", "In", "As", "As", "As", "As", "As", "As", "Ga", "Ga", "Ga", "Ga", "Ga", "Ga", "As", "As", "As", "As", "As", "As", "In", "In", "In", "In", "In", "In", "As", "As", "As", "As", "As", "As", "Ga", "Ga", "Ga", "Ga", "Ga", "Ga", "As", "As", "As", "As", "As", "As", "Ge", "Ge", "As", "Ta", "Ta", "Ta", "Ta", "Ta", "Ta", "Ge", "Ge", "Ge", "Ge", "Ge", "Ge", "Ge", "Ge", "Ge", "Ta", "Ta", "Ta", "Ge", "Ge", "Ge", "Ge", "Ge", "Ge", "Ge", "Ge", "Ge", "Ta", "Ta", "Ta", "Ta", "Ta", "Ta", "Ge", "Ge", "Ge", "Ge", "Ge", "Ge", "Ge", "Ge", "Ge", "Ta", "Ta", "Ta", "Ge", "Ge", "Ge", "Ge", "Ge", "Ge"], "cartesian_positions_angstrom": [[4.16, 4.153, -15.562], [6.924, 8.329, -15.48], [1.383, 12.446, -15.488], [4.365, 8.664, -14.738], [3.945, 12.112, -14.748], [7.14, 0.351, -14.662], [1.162, 7.957, -14.641], [6.74, 3.762, -14.618], [1.577, 4.537, -14.607], [5.538, 6.234, -14.033], [2.778, 2.073, -14.041], [8.311, 10.388, -13.97], [5.261, 1.722, -13.245], [3.058, 6.585, -13.234], [0.293, 2.39, -13.207], [5.787, 10.786, -13.229], [8.021, 5.908, -13.189], [2.529, 9.986, -13.221], [4.161, 4.152, -12.896], [6.817, 8.334, -12.735], [1.493, 12.443, -12.74], [4.04, 12.362, -12.018], [4.273, 8.409, -12.007], [0.948, 8.25, -11.811], [7.361, 0.065, -11.818], [6.466, 4.112, -11.765], [1.852, 4.196, -11.765], [2.015, 1.725, -10.4], [6.302, 6.59, -10.392], [6.383, 10.05, -10.321], [1.909, 10.734, -10.32], [6.388, 1.979, -10.113], [1.932, 6.334, -10.118], [4.149, 10.391, -8.836], [4.179, 6.272, -8.767], [4.137, 2.043, -8.771], [8.302, 10.391, -8.537], [0.139, 2.073, -8.537], [8.183, 6.242, -8.538], [0.011, 0.009, -7.198], [8.312, 4.158, -7.219], [8.301, 8.308, -7.2], [4.186, 12.429, -7.37], [4.158, 4.157, -7.383], [4.126, 8.35, -7.371], [6.213, -0.001, -5.916], [6.2, 4.147, -5.932], [6.18, 8.319, -5.924], [2.133, 12.451, -5.923], [2.116, 4.161, -5.932], [2.099, 8.31, -5.916], [6.231, 10.385, -4.323], [6.231, 2.077, -4.323], [6.231, 6.231, -4.323], [2.077, 10.385, -4.323], [2.077, 2.077, -4.323], [2.077, 6.231, -4.323], [0.0, 10.385, -2.726], [8.308, 2.077, -2.726], [8.308, 6.231, -2.726], [4.154, 10.385, -2.726], [4.154, 2.077, -2.726], [4.154, 6.231, -2.726], [0.0, 0.0, -1.363], [8.308, 4.154, -1.363], [8.308, 8.308, -1.363], [4.154, 12.462, -1.363], [4.154, 4.154, -1.363], [4.154, 8.308, -1.363], [6.231, 0.0, 0.0], [6.231, 4.154, 0.0], [6.231, 8.308, 0.0], [2.077, 12.462, 0.0], [2.077, 4.154, 0.0], [2.077, 8.308, 0.0], [6.231, 10.385, 1.597], [6.231, 2.077, 1.597], [6.231, 6.231, 1.597], [2.077, 10.385, 1.597], [2.077, 2.077, 1.597], [2.077, 6.231, 1.597], [0.0, 10.385, 3.195], [8.308, 2.077, 3.195], [8.308, 6.231, 3.195], [4.154, 10.385, 3.195], [4.154, 2.077, 3.195], [4.154, 6.231, 3.195], [0.0, 0.0, 4.557], [8.308, 4.154, 4.557], [8.308, 8.308, 4.557], [4.154, 12.462, 4.557], [4.154, 4.154, 4.557], [4.154, 8.308, 4.557], [6.238, -0.021, 5.915], [6.243, 4.169, 5.942], [6.235, 8.281, 5.932], [2.065, 12.438, 5.941], [2.071, 4.167, 5.916], [2.074, 8.323, 5.932], [6.294, 2.06, 7.489], [2.012, 2.086, 7.488], [6.184, 10.363, 7.507], [2.122, 6.244, 7.512], [2.066, 10.371, 7.575], [6.233, 6.235, 7.577], [4.153, 2.069, 8.962], [8.24, 10.404, 9.144], [0.062, 6.19, 9.145], [4.142, 6.286, 9.182], [4.163, 10.32, 9.173], [8.308, 2.068, 9.192], [4.201, 4.098, 10.316], [4.114, 0.04, 10.316], [8.304, 8.295, 10.411], [0.022, 12.443, 10.583], [8.285, 4.151, 10.588], [4.164, 8.312, 10.782], [2.227, 3.84, 11.808], [6.086, 0.289, 11.809], [2.228, 12.359, 11.851], [6.083, 4.229, 11.856], [6.614, 7.916, 12.227], [1.679, 8.664, 12.223], [2.828, 6.109, 12.94], [5.485, 10.471, 12.939], [8.31, 2.064, 13.195], [5.399, 5.999, 13.761], [2.907, 10.581, 13.751], [2.386, 1.799, 13.724], [5.922, 2.33, 13.734], [8.005, 9.821, 13.853], [0.3, 6.754, 13.862], [4.154, 8.29, 14.47], [1.368, 4.267, 14.504], [6.936, 12.313, 14.505], [3.942, 3.818, 14.884], [4.362, 0.306, 14.884], [1.117, 12.022, 15.048], [7.189, 4.559, 15.061], [6.667, 7.937, 15.266], [1.64, 8.644, 15.26], [2.79, 6.207, 15.831], [5.507, 10.376, 15.831], [8.303, 2.061, 15.835], [5.718, 2.398, 16.49], [0.213, 6.53, 16.616], [2.968, 10.723, 16.546], [5.334, 5.859, 16.558], [8.088, 10.053, 16.606], [2.586, 1.722, 16.477], [1.407, 4.116, 17.191], [4.151, 8.29, 17.198], [6.892, 12.462, 17.195], [6.683, 7.958, 18.034], [1.141, 12.12, 17.953], [3.939, 3.799, 17.954], [7.154, 4.466, 17.976], [1.613, 8.62, 18.024], [4.361, 0.318, 17.939], [8.304, 2.058, 18.677], [2.771, 6.204, 18.669], [5.527, 10.377, 18.68], [5.315, 5.85, 19.435], [8.061, 10.013, 19.438], [2.54, 1.705, 19.377], [0.229, 6.573, 19.457], [2.985, 10.731, 19.396], [5.768, 2.411, 19.397], [1.386, 4.132, 20.067], [4.144, 8.29, 20.08], [6.917, 12.444, 20.07], [7.145, 4.442, 20.839], [1.581, 8.632, 20.839], [4.372, 0.302, 20.798], [6.694, 7.98, 20.865], [1.156, 12.135, 20.81], [3.952, 3.797, 20.803]]}, "structure_relaxed_in_r2scan": {"lattice_angstrom": [[8.308, 0.0, 0.0], [0.0, 12.462, 0.0], [-1.396, 2.065, 36.978]], "species": ["Ge", "Ge", "Ge", "Ta", "Ta", "Ta", "Ta", "Ta", "Ta", "Ge", "Ge", "Ge", "Ge", "Ge", "Ge", "Ge", "Ge", "Ge", "Ta", "Ta", "Ta", "As", "As", "As", "As", "As", "As", "In", "In", "In", "In", "In", "In", "As", "As", "As", "As", "As", "As", "Ga", "Ga", "Ga", "Ga", "Ga", "Ga", "As", "As", "As", "As", "As", "As", "In", "In", "In", "In", "In", "In", "As", "As", "As", "As", "As", "As", "Ga", "Ga", "Ga", "Ga", "Ga", "Ga", "As", "As", "As", "As", "As", "As", "In", "In", "In", "In", "In", "In", "As", "As", "As", "As", "As", "As", "Ga", "Ga", "Ga", "Ga", "Ga", "Ga", "As", "As", "As", "As", "As", "As", "In", "In", "In", "In", "In", "In", "As", "As", "As", "As", "As", "As", "Ga", "Ga", "Ga", "Ga", "Ga", "Ga", "As", "As", "As", "As", "As", "As", "Ge", "Ge", "As", "Ta", "Ta", "Ta", "Ta", "Ta", "Ta", "Ge", "Ge", "Ge", "Ge", "Ge", "Ge", "Ge", "Ge", "Ge", "Ta", "Ta", "Ta", "Ge", "Ge", "Ge", "Ge", "Ge", "Ge", "Ge", "Ge", "Ge", "Ta", "Ta", "Ta", "Ta", "Ta", "Ta", "Ge", "Ge", "Ge", "Ge", "Ge", "Ge", "Ge", "Ge", "Ge", "Ta", "Ta", "Ta", "Ge", "Ge", "Ge", "Ge", "Ge", "Ge"], "cartesian_positions_angstrom": [[4.16, 4.148, -15.56], [6.946, 8.327, -15.475], [1.369, 12.45, -15.476], [4.389, 8.665, -14.714], [3.942, 12.115, -14.723], [7.132, 0.347, -14.626], [1.176, 7.97, -14.61], [6.689, 3.78, -14.59], [1.624, 4.524, -14.582], [5.538, 6.241, -14.072], [2.778, 2.064, -14.087], [8.314, 10.39, -13.985], [5.269, 1.709, -13.226], [3.043, 6.6, -13.213], [0.271, 2.428, -13.218], [5.762, 10.797, -13.253], [8.042, 5.875, -13.207], [2.558, 9.976, -13.239], [4.158, 4.152, -12.883], [6.844, 8.32, -12.741], [1.468, 12.458, -12.74], [3.984, 12.362, -11.982], [4.33, 8.411, -11.97], [0.969, 8.294, -11.763], [7.34, 0.035, -11.78], [6.453, 4.1, -11.734], [1.872, 4.21, -11.728], [1.976, 1.717, -10.426], [6.338, 6.593, -10.427], [6.393, 10.051, -10.337], [1.905, 10.743, -10.33], [6.381, 1.961, -10.105], [1.933, 6.355, -10.104], [4.15, 10.389, -8.831], [4.203, 6.282, -8.777], [4.11, 2.03, -8.778], [8.303, 10.387, -8.546], [0.132, 2.085, -8.53], [8.181, 6.224, -8.531], [-0.001, 0.006, -7.207], [8.309, 4.154, -7.204], [8.306, 8.305, -7.208], [4.169, 12.429, -7.37], [4.155, 4.156, -7.405], [4.139, 8.346, -7.371], [6.202, 0.0, -5.917], [6.189, 4.146, -5.931], [6.188, 8.32, -5.92], [2.119, 12.451, -5.92], [2.121, 4.163, -5.931], [2.105, 8.309, -5.918], [6.231, 10.385, -4.323], [6.231, 2.077, -4.323], [6.231, 6.231, -4.323], [2.077, 10.385, -4.323], [2.077, 2.077, -4.323], [2.077, 6.231, -4.323], [0.0, 10.385, -2.726], [8.308, 2.077, -2.726], [8.308, 6.231, -2.726], [4.154, 10.385, -2.726], [4.154, 2.077, -2.726], [4.154, 6.231, -2.726], [0.0, 0.0, -1.363], [8.308, 4.154, -1.363], [8.308, 8.308, -1.363], [4.154, 12.462, -1.363], [4.154, 4.154, -1.363], [4.154, 8.308, -1.363], [6.231, 0.0, 0.0], [6.231, 4.154, 0.0], [6.231, 8.308, 0.0], [2.077, 12.462, 0.0], [2.077, 4.154, 0.0], [2.077, 8.308, 0.0], [6.231, 10.385, 1.597], [6.231, 2.077, 1.597], [6.231, 6.231, 1.597], [2.077, 10.385, 1.597], [2.077, 2.077, 1.597], [2.077, 6.231, 1.597], [0.0, 10.385, 3.195], [8.308, 2.077, 3.195], [8.308, 6.231, 3.195], [4.154, 10.385, 3.195], [4.154, 2.077, 3.195], [4.154, 6.231, 3.195], [0.0, 0.0, 4.557], [8.308, 4.154, 4.557], [8.308, 8.308, 4.557], [4.154, 12.462, 4.557], [4.154, 4.154, 4.557], [4.154, 8.308, 4.557], [6.236, -0.009, 5.912], [6.242, 4.161, 5.937], [6.238, 8.287, 5.917], [2.066, 12.448, 5.937], [2.072, 4.158, 5.913], [2.07, 8.323, 5.917], [6.299, 2.061, 7.506], [2.007, 2.085, 7.506], [6.215, 10.366, 7.495], [2.095, 6.244, 7.497], [2.06, 10.369, 7.558], [6.245, 6.238, 7.558], [4.153, 2.07, 8.97], [8.255, 10.413, 9.14], [0.051, 6.186, 9.138], [4.142, 6.278, 9.14], [4.166, 10.328, 9.134], [8.307, 2.068, 9.214], [4.187, 4.114, 10.318], [4.117, 0.026, 10.317], [8.306, 8.297, 10.401], [0.041, 12.439, 10.618], [8.263, 4.159, 10.616], [4.16, 8.305, 10.664], [2.219, 3.866, 11.795], [6.084, 0.268, 11.796], [2.248, 12.356, 11.879], [6.057, 4.235, 11.878], [6.529, 7.955, 12.152], [1.777, 8.626, 12.153], [2.813, 6.146, 12.967], [5.501, 10.449, 12.96], [8.304, 2.067, 13.204], [5.375, 6.005, 13.816], [2.934, 10.578, 13.811], [2.382, 1.816, 13.752], [5.922, 2.316, 13.749], [8.096, 9.769, 13.842], [0.207, 6.816, 13.848], [4.156, 8.294, 14.473], [1.331, 4.269, 14.524], [6.969, 12.322, 14.532], [3.939, 3.797, 14.898], [4.364, 0.33, 14.898], [1.134, 12.057, 15.063], [7.172, 4.523, 15.072], [6.622, 7.98, 15.274], [1.682, 8.609, 15.268], [2.818, 6.176, 15.862], [5.481, 10.41, 15.861], [8.312, 2.06, 15.9], [5.708, 2.398, 16.48], [0.205, 6.54, 16.584], [2.952, 10.727, 16.568], [5.348, 5.857, 16.571], [8.097, 10.049, 16.58], [2.6, 1.728, 16.482], [1.4, 4.12, 17.227], [4.151, 8.298, 17.236], [6.894, 12.462, 17.229], [6.691, 7.952, 18.076], [1.146, 12.149, 17.991], [3.948, 3.824, 17.983], [7.141, 4.462, 18.023], [1.612, 8.621, 18.057], [4.362, 0.298, 17.979], [8.302, 2.068, 18.722], [2.764, 6.216, 18.687], [5.537, 10.369, 18.705], [5.304, 5.868, 19.466], [8.068, 10.017, 19.456], [2.535, 1.716, 19.405], [0.23, 6.568, 19.473], [2.993, 10.723, 19.437], [5.769, 2.412, 19.415], [1.38, 4.136, 20.072], [4.147, 8.294, 20.09], [6.923, 12.449, 20.088], [7.113, 4.448, 20.871], [1.575, 8.616, 20.867], [4.357, 0.304, 20.81], [6.719, 7.985, 20.902], [1.177, 12.144, 20.828], [3.956, 3.816, 20.821]]}}, {"contact_face": "(10-10)", "contact_strains_percent": [4.5, -1.5], "area_angstrom2": 103.5, "formula": "As54Ga24Ge59In24Ta33", "electron_barrier_eV": -0.04, "hole_barrier_eV": 0.56, "interface_energy_J_per_m2": 1.02, "rough_electron_barriers_at_the_semiconductors_upper_and_lower_faces_from_the_field_in_its_middle_eV": [0.13, -0.21], "k_mesh": [4, 2, 1], "largest_force_eV_per_angstrom": 0.095, "relaxation_settled": true, "thickest_mixed_layer_angstrom": 0.0, "contact_atoms": 92, "contact_atoms_over_3.6_angstrom_from_the_semiconductors": 57, "structure_from_the_learned_potential": {"lattice_angstrom": [[8.308, 0.0, 0.0], [0.0, 12.462, 0.0], [2.731, -2.247, 40.097]], "species": ["Ta", "Ta", "Ta", "Ge", "Ge", "Ge", "Ge", "Ge", "Ge", "Ge", "Ge", "Ge", "Ta", "Ta", "Ta", "Ta", "Ta", "Ta", "Ge", "Ge", "Ge", "As", "As", "As", "As", "As", "As", "In", "In", "In", "In", "In", "In", "As", "As", "As", "As", "As", "As", "Ga", "Ga", "Ga", "Ga", "Ga", "Ga", "As", "As", "As", "As", "As", "As", "In", "In", "In", "In", "In", "In", "As", "As", "As", "As", "As", "As", "Ga", "Ga", "Ga", "Ga", "Ga", "Ga", "As", "As", "As", "As", "As", "As", "In", "In", "In", "In", "In", "In", "As", "As", "As", "As", "As", "As", "Ga", "Ga", "Ga", "Ga", "Ga", "Ga", "As", "As", "As", "As", "As", "As", "In", "In", "In", "In", "In", "In", "As", "As", "As", "As", "As", "As", "Ga", "Ga", "Ga", "Ga", "Ga", "Ga", "As", "As", "As", "As", "As", "As", "Ge", "Ge", "Ge", "Ta", "Ta", "Ta", "Ta", "Ta", "Ta", "Ge", "Ge", "Ge", "Ge", "Ge", "Ge", "Ge", "Ge", "Ta", "Ta", "Ta", "Ge", "Ge", "Ge", "Ge", "Ge", "Ge", "Ge", "Ge", "Ge", "Ta", "Ta", "Ta", "Ta", "Ta", "Ta", "Ge", "Ge", "Ge", "Ge", "Ge", "Ge", "Ge", "Ge", "Ge", "Ta", "Ta", "Ta", "Ge", "Ge", "Ge", "Ge", "Ge", "Ge", "Ge", "Ge", "Ge", "Ta", "Ta", "Ta", "Ta", "Ta", "Ta", "Ge", "Ge", "Ge", "Ge", "Ge", "Ge", "Ge", "Ge", "Ge"], "cartesian_positions_angstrom": [[3.509, 10.545, -15.667], [0.712, 2.215, -15.659], [6.274, 6.385, -15.645], [1.867, 4.672, -15.034], [2.373, 8.092, -15.02], [7.44, 8.845, -14.976], [4.632, 0.528, -14.956], [7.903, 12.235, -14.945], [5.111, 3.923, -14.937], [4.895, 8.448, -14.281], [7.639, 4.325, -14.228], [2.112, 0.122, -14.147], [0.552, 6.699, -13.627], [3.736, 6.04, -13.601], [6.095, 10.855, -13.49], [6.418, 1.903, -13.46], [0.99, 10.163, -13.408], [3.187, 2.535, -13.386], [3.589, 10.484, -12.888], [0.615, 2.225, -12.878], [6.318, 6.6, -12.735], [1.875, 4.806, -12.159], [2.343, 7.86, -12.075], [5.072, 3.864, -12.096], [7.39, 8.877, -12.054], [4.632, 0.506, -12.029], [7.889, 12.159, -12.008], [1.762, 10.331, -10.514], [2.45, 2.212, -10.506], [6.358, 2.027, -10.337], [6.169, 10.587, -10.31], [6.134, 5.78, -10.215], [2.023, 6.253, -9.937], [3.976, 10.425, -8.865], [0.227, 2.086, -8.847], [8.228, 10.392, -8.619], [4.289, 2.119, -8.619], [8.164, 6.204, -8.574], [4.18, 6.226, -8.54], [0.048, 0.041, -7.33], [8.365, 4.083, -7.311], [8.225, 8.335, -7.238], [4.153, 12.454, -7.339], [4.202, 4.137, -7.193], [4.117, 8.409, -7.335], [6.25, 0.002, -5.97], [6.304, 4.135, -5.908], [6.154, 8.329, -5.914], [2.101, 12.466, -5.942], [2.096, 4.143, -5.91], [2.046, 8.312, -5.949], [6.231, 10.385, -4.323], [6.231, 2.077, -4.323], [6.231, 6.231, -4.323], [2.077, 10.385, -4.323], [2.077, 2.077, -4.323], [2.077, 6.231, -4.323], [0.0, 10.385, -2.726], [8.308, 2.077, -2.726], [8.308, 6.231, -2.726], [4.154, 10.385, -2.726], [4.154, 2.077, -2.726], [4.154, 6.231, -2.726], [0.0, 0.0, -1.363], [8.308, 4.154, -1.363], [8.308, 8.308, -1.363], [4.154, 12.462, -1.363], [4.154, 4.154, -1.363], [4.154, 8.308, -1.363], [6.231, 0.0, 0.0], [6.231, 4.154, 0.0], [6.231, 8.308, 0.0], [2.077, 12.462, 0.0], [2.077, 4.154, 0.0], [2.077, 8.308, 0.0], [6.231, 10.385, 1.597], [6.231, 2.077, 1.597], [6.231, 6.231, 1.597], [2.077, 10.385, 1.597], [2.077, 2.077, 1.597], [2.077, 6.231, 1.597], [0.0, 10.385, 3.195], [8.308, 2.077, 3.195], [8.308, 6.231, 3.195], [4.154, 10.385, 3.195], [4.154, 2.077, 3.195], [4.154, 6.231, 3.195], [0.0, 0.0, 4.557], [8.308, 4.154, 4.557], [8.308, 8.308, 4.557], [4.154, 12.462, 4.557], [4.154, 4.154, 4.557], [4.154, 8.308, 4.557], [6.231, 0.09, 5.909], [6.232, 4.052, 5.908], [6.232, 8.304, 5.9], [2.08, 12.464, 5.957], [2.076, 4.141, 5.956], [2.077, 8.306, 5.93], [6.195, 6.152, 7.395], [6.266, 10.454, 7.398], [2.029, 6.243, 7.543], [2.123, 10.365, 7.55], [2.074, 2.072, 7.591], [6.23, 2.071, 7.673], [4.171, 6.187, 9.045], [-0.02, 10.416, 9.053], [8.188, 6.23, 9.07], [4.277, 10.364, 9.075], [4.115, 2.038, 9.288], [0.036, 2.098, 9.291], [7.525, 8.338, 10.182], [4.948, 8.253, 10.183], [3.996, 4.213, 10.535], [0.153, 12.388, 10.548], [8.123, 4.257, 10.568], [4.328, 12.34, 10.57], [1.879, 4.799, 11.861], [2.272, 11.8, 11.871], [5.97, 4.229, 12.033], [6.482, 12.366, 12.047], [0.44, 8.592, 12.33], [3.725, 7.994, 12.331], [6.238, 8.291, 13.254], [1.413, 3.131, 13.545], [2.734, 1.01, 13.553], [1.928, 6.754, 13.802], [2.239, 9.83, 13.805], [4.932, 2.537, 13.805], [7.566, 1.566, 13.818], [5.141, 5.999, 13.862], [7.327, 10.584, 13.87], [4.753, 10.464, 14.329], [7.723, 6.119, 14.336], [3.246, 4.449, 14.956], [0.925, 12.119, 14.965], [6.593, 3.862, 15.244], [5.888, 0.244, 15.249], [3.728, 8.053, 15.292], [0.44, 8.525, 15.292], [3.38, 12.369, 15.991], [0.784, 4.207, 15.992], [6.236, 8.289, 16.042], [7.883, 1.666, 16.53], [2.263, 9.992, 16.612], [5.1, 5.838, 16.577], [4.597, 2.44, 16.519], [7.376, 10.734, 16.583], [1.909, 6.581, 16.608], [7.636, 6.207, 17.283], [2.086, 2.053, 17.199], [4.844, 10.367, 17.287], [6.439, 3.777, 18.053], [0.916, 12.089, 18.042], [3.693, 7.945, 18.099], [3.244, 4.48, 18.036], [6.031, 0.333, 18.063], [0.472, 8.63, 18.102], [0.692, 4.116, 18.784], [3.468, 12.447, 18.786], [6.237, 8.284, 18.822], [5.08, 5.894, 19.458], [7.847, 1.742, 19.45], [2.303, 10.052, 19.481], [4.621, 2.357, 19.44], [7.394, 10.674, 19.472], [1.863, 6.517, 19.48], [7.626, 6.211, 20.208], [2.077, 2.056, 20.175], [4.843, 10.367, 20.213], [6.462, 3.766, 20.847], [0.92, 12.082, 20.856], [3.697, 7.926, 20.878], [3.24, 4.49, 20.843], [6.004, 0.336, 20.864], [0.474, 8.65, 20.878], [6.239, 8.291, 21.603], [0.699, 4.122, 21.588], [3.461, 12.44, 21.594], [5.086, 5.869, 22.286], [7.828, 1.713, 22.312], [2.309, 10.027, 22.312], [1.865, 6.544, 22.31], [4.614, 2.387, 22.284], [7.392, 10.71, 22.314], [7.632, 6.21, 23.09], [2.065, 2.043, 23.1], [4.848, 10.365, 23.118], [3.694, 7.979, 23.739], [6.454, 3.806, 23.706], [0.903, 12.121, 23.742], [3.254, 4.443, 23.702], [6.001, 0.28, 23.752], [0.486, 8.61, 23.743]]}, "structure_relaxed_in_r2scan": {"lattice_angstrom": [[8.308, 0.0, 0.0], [0.0, 12.462, 0.0], [2.752, -2.207, 40.09]], "species": ["Ta", "Ta", "Ta", "Ge", "Ge", "Ge", "Ge", "Ge", "Ge", "Ge", "Ge", "Ge", "Ta", "Ta", "Ta", "Ta", "Ta", "Ta", "Ge", "Ge", "Ge", "As", "As", "As", "As", "As", "As", "In", "In", "In", "In", "In", "In", "As", "As", "As", "As", "As", "As", "Ga", "Ga", "Ga", "Ga", "Ga", "Ga", "As", "As", "As", "As", "As", "As", "In", "In", "In", "In", "In", "In", "As", "As", "As", "As", "As", "As", "Ga", "Ga", "Ga", "Ga", "Ga", "Ga", "As", "As", "As", "As", "As", "As", "In", "In", "In", "In", "In", "In", "As", "As", "As", "As", "As", "As", "Ga", "Ga", "Ga", "Ga", "Ga", "Ga", "As", "As", "As", "As", "As", "As", "In", "In", "In", "In", "In", "In", "As", "As", "As", "As", "As", "As", "Ga", "Ga", "Ga", "Ga", "Ga", "Ga", "As", "As", "As", "As", "As", "As", "Ge", "Ge", "Ge", "Ta", "Ta", "Ta", "Ta", "Ta", "Ta", "Ge", "Ge", "Ge", "Ge", "Ge", "Ge", "Ge", "Ge", "Ta", "Ta", "Ta", "Ge", "Ge", "Ge", "Ge", "Ge", "Ge", "Ge", "Ge", "Ge", "Ta", "Ta", "Ta", "Ta", "Ta", "Ta", "Ge", "Ge", "Ge", "Ge", "Ge", "Ge", "Ge", "Ge", "Ge", "Ta", "Ta", "Ta", "Ge", "Ge", "Ge", "Ge", "Ge", "Ge", "Ge", "Ge", "Ge", "Ta", "Ta", "Ta", "Ta", "Ta", "Ta", "Ge", "Ge", "Ge", "Ge", "Ge", "Ge", "Ge", "Ge", "Ge"], "cartesian_positions_angstrom": [[3.488, 10.499, -15.665], [0.715, 2.181, -15.664], [6.258, 6.337, -15.65], [1.86, 4.628, -14.996], [2.348, 8.054, -14.983], [7.397, 8.779, -14.951], [4.622, 0.458, -14.927], [7.889, 12.224, -14.923], [5.119, 3.903, -14.924], [4.871, 8.416, -14.25], [7.64, 4.282, -14.215], [2.097, 0.096, -14.191], [0.517, 6.687, -13.58], [3.732, 5.984, -13.567], [6.063, 10.831, -13.457], [6.44, 1.861, -13.438], [0.946, 10.14, -13.442], [3.22, 2.502, -13.43], [3.537, 10.448, -12.867], [0.652, 2.205, -12.863], [6.278, 6.482, -12.785], [1.844, 4.795, -12.116], [2.375, 7.823, -12.058], [5.059, 3.883, -12.073], [7.428, 8.796, -12.043], [4.617, 0.511, -12.023], [7.887, 12.123, -11.995], [1.778, 10.263, -10.52], [2.431, 2.295, -10.519], [6.442, 2.025, -10.39], [6.07, 10.541, -10.383], [6.164, 5.894, -10.214], [2.038, 6.262, -9.92], [3.955, 10.404, -8.823], [0.243, 2.107, -8.814], [8.173, 10.402, -8.682], [4.329, 2.1, -8.678], [8.183, 6.231, -8.536], [4.199, 6.23, -8.519], [0.039, 0.031, -7.354], [8.365, 4.096, -7.298], [8.227, 8.374, -7.257], [4.15, 12.462, -7.355], [4.214, 4.107, -7.23], [4.112, 8.399, -7.312], [6.246, 0.004, -5.973], [6.298, 4.137, -5.907], [6.163, 8.332, -5.91], [2.093, 12.468, -5.948], [2.113, 4.146, -5.913], [2.036, 8.318, -5.939], [6.231, 10.385, -4.323], [6.231, 2.077, -4.323], [6.231, 6.231, -4.323], [2.077, 10.385, -4.323], [2.077, 2.077, -4.323], [2.077, 6.231, -4.323], [0.0, 10.385, -2.726], [8.308, 2.077, -2.726], [8.308, 6.231, -2.726], [4.154, 10.385, -2.726], [4.154, 2.077, -2.726], [4.154, 6.231, -2.726], [0.0, 0.0, -1.363], [8.308, 4.154, -1.363], [8.308, 8.308, -1.363], [4.154, 12.462, -1.363], [4.154, 4.154, -1.363], [4.154, 8.308, -1.363], [6.231, 0.0, 0.0], [6.231, 4.154, 0.0], [6.231, 8.308, 0.0], [2.077, 12.462, 0.0], [2.077, 4.154, 0.0], [2.077, 8.308, 0.0], [6.231, 10.385, 1.597], [6.231, 2.077, 1.597], [6.231, 6.231, 1.597], [2.077, 10.385, 1.597], [2.077, 2.077, 1.597], [2.077, 6.231, 1.597], [0.0, 10.385, 3.195], [8.308, 2.077, 3.195], [8.308, 6.231, 3.195], [4.154, 10.385, 3.195], [4.154, 2.077, 3.195], [4.154, 6.231, 3.195], [0.0, 0.0, 4.557], [8.308, 4.154, 4.557], [8.308, 8.308, 4.557], [4.154, 12.462, 4.557], [4.154, 4.154, 4.557], [4.154, 8.308, 4.557], [6.231, 0.094, 5.897], [6.232, 4.052, 5.897], [6.231, 8.305, 5.9], [2.077, 12.462, 5.944], [2.078, 4.147, 5.945], [2.077, 8.305, 5.924], [6.183, 6.146, 7.398], [6.283, 10.462, 7.399], [2.026, 6.241, 7.545], [2.132, 10.368, 7.547], [2.077, 2.072, 7.577], [6.232, 2.072, 7.664], [4.161, 6.193, 9.049], [-0.004, 10.41, 9.051], [8.183, 6.227, 9.06], [4.284, 10.374, 9.061], [4.119, 2.026, 9.268], [0.036, 2.111, 9.269], [7.514, 8.331, 10.205], [4.959, 8.268, 10.204], [3.976, 4.198, 10.529], [0.181, 12.403, 10.534], [8.104, 4.262, 10.577], [4.358, 12.337, 10.58], [1.869, 4.772, 11.861], [2.289, 11.818, 11.867], [5.953, 4.223, 12.062], [6.513, 12.369, 12.072], [0.446, 8.529, 12.342], [3.723, 8.056, 12.342], [6.24, 8.29, 13.213], [1.463, 3.133, 13.593], [2.706, 0.99, 13.6], [1.96, 6.735, 13.803], [2.212, 9.847, 13.807], [4.921, 2.509, 13.801], [7.576, 1.598, 13.811], [5.138, 6.032, 13.9], [7.341, 10.548, 13.906], [4.75, 10.435, 14.41], [7.73, 6.142, 14.41], [3.268, 4.464, 14.995], [0.908, 12.111, 15.005], [6.566, 3.886, 15.218], [5.918, 0.225, 15.224], [3.714, 8.081, 15.272], [0.458, 8.499, 15.272], [3.429, 12.394, 16.022], [0.748, 4.183, 16.025], [6.24, 8.289, 16.02], [7.877, 1.671, 16.519], [2.263, 10.0, 16.595], [5.083, 5.853, 16.596], [4.604, 2.443, 16.51], [7.402, 10.722, 16.601], [1.912, 6.578, 16.591], [7.641, 6.22, 17.302], [2.088, 2.053, 17.24], [4.84, 10.358, 17.308], [6.455, 3.801, 18.037], [0.947, 12.104, 18.014], [3.701, 7.948, 18.082], [3.225, 4.465, 17.998], [6.033, 0.312, 18.046], [0.474, 8.629, 18.086], [0.69, 4.111, 18.809], [3.486, 12.459, 18.806], [6.241, 8.287, 18.828], [5.064, 5.89, 19.472], [7.839, 1.734, 19.46], [2.301, 10.058, 19.496], [4.648, 2.371, 19.449], [7.419, 10.677, 19.488], [1.874, 6.521, 19.486], [7.624, 6.202, 20.215], [2.089, 2.056, 20.183], [4.858, 10.37, 20.225], [6.469, 3.772, 20.863], [0.936, 12.096, 20.866], [3.711, 7.938, 20.885], [3.239, 4.483, 20.853], [6.009, 0.334, 20.872], [0.476, 8.628, 20.885], [6.244, 8.284, 21.611], [0.705, 4.127, 21.588], [3.467, 12.448, 21.607], [5.077, 5.88, 22.289], [7.839, 1.73, 22.308], [2.291, 10.054, 22.324], [1.874, 6.528, 22.301], [4.637, 2.382, 22.285], [7.424, 10.685, 22.32], [7.632, 6.202, 23.08], [2.082, 2.058, 23.084], [4.857, 10.371, 23.093], [3.678, 7.978, 23.76], [6.447, 3.799, 23.743], [0.904, 12.135, 23.773], [3.267, 4.461, 23.738], [6.031, 0.29, 23.762], [0.496, 8.602, 23.771]]}}], "notes_on_the_results": {"notes": ["in cells 2 and 3 the two interfaces together are rich in the semiconductor's anions, as the search could choose among a face's endings and add atoms; a real contact with fewer to draw on could have another barrier", "at electron barriers under 0.17 eV the Fermi level is inside r²SCAN's own conduction band, whose electrons may hold the barrier up", "the search could add or remove atoms at the chemical potentials given, as if from a reservoir, and the interface energy includes what that gained; had the two crystals been their only source, with pure elements left over or the alloy's proportions shifted, the same cells would give 1.30 J/m², or less if those elements reacted in turn", "along (001) this ordered alloy is a stack of pure planes, and the search tried only three of each face's four endings, so which parent compound's layer meets the contact, and a surplus of up to a plane, may come from that limit or from only a slight preference", "the calculated gap is 0.2 to 0.4 eV narrower than the measured one"]}, "run_times": ["structure search with the learned potential PET-MAD, 3 runs (177 to 217 atoms): 825 to 1,033 s each on 16 vCPUs (AMD EPYC, Intel Xeon).", "r²SCAN relaxation in our DFT code, 3 runs (177 to 217 atoms): 173 to 373 s each on 60 vCPUs (AMD EPYC, Intel Xeon).", "r²SCAN single point in our DFT code (217 atoms): 1,002 s on 60 vCPUs (Intel Xeon).", "r²SCAN single point in our DFT code, 2 runs (177 to 194 atoms): 106 to 269 s each on 60 vCPUs (AMD EPYC)."]}